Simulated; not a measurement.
{"formula": "Er2Mn2O7", "space_group": "Fd-3m", "property": "surface energy and band edges", "of": {"face": "(3 3 1)", "terminations": ["O, with O at 0.10 Å, 2 Er (out of Er3MnO4) at 0.38 Å and O at 0.67 Å beneath it as cut", "ErMnO4 (out of Er3MnO4), with 2 O at 0.54 Å beneath it as cut"]}, "method": {"name": "r²SCAN+U (U = 1.7 eV on Mn) on a slab", "program": "our DFT code"}, "notes": ["The cut isn't flat, but goes round some atoms.", "The cut breaks 11.4 Er–O (2.13 to 2.42 Å) and 8.5 Mn–O (1.91 Å) bonds per nm², for the two new faces together.", "The slab's two sides differ, so its energy and stress are their means, and any pair of numbers is in the order of the terminations.", "With a U, the d or f electrons at a face may have several states, and no other was sought.", "The slab is bare and stoichiometric. A learned potential (PET-OMat) chose its cut.", "The remaining notes are on the crystal's structure and ground state.", "Er is calculated as trivalent, with its 4f electrons held in the core, so their moment and levels are left out. Its PAW file is pslibrary's, regenerated with an added f projector that was set by agreement with VASP.", "In our tests on oxides, the gap in r²SCAN with a U missed measured ones by 0.5 eV on average, and was about as often too wide as too narrow.", "r²SCAN+U can choose the wrong magnetic order, or give one to a crystal that really has none."], "caution": "Some of these results are doubtful; see the notes after them.", "structure": {"origin_choice": 2, "cell": {"a": 9.847}, "sites": [["Er", "16c", 0, 0, 0], ["Mn", "16d", 0.5, 0.5, 0.5], ["O", "8a", 0.125, 0.125, 0.125], ["O", "48f", 0.4202, 0.125, 0.125]], "relaxed_in": "r²SCAN+U (U = 1.7 eV on Mn)", "starting_structure": "a measured one from the Crystallography Open Database", "slab": {"atoms": 176, "thickness_A": 18.1, "surface_cell": {"a": 6.96, "b": 15.57, "gamma": 77.1}}}, "values": {"mean_surface_energy_J_per_m2": null, "ionisation_energy_eV": null, "electron_affinity_eV": null}, "ground_state": {"method": "r²SCAN+U", "program": "our DFT code", "energy_above_hull_meV_per_atom": 0, "magnetic_order_without_4f_moments": "ferromagnetic"}, "notes_on_the_results": {"notes": ["As cut, the slab has an electric field inside, from a polar cut or from charge that passes between its sides, and it wasn't relaxed. Another termination of this face needn't have one. Such a field tilts a slab's levels, and makes its energy depend on its thickness. So its figures are unreliable, and none is given as a value."], "on_the_method": {"known_error": "None applies, since it gives no value."}}, "run_times": {"this_property": ["The learned potential PET-OMat, first guess at the structure, which DFT may not use (22 atoms): 9 s on 4 vCPUs (AMD EPYC).", "The learned potential PET-OMat, screening and relaxations of candidate slabs, 8 runs: from 7 s (at most 96 atoms) to 5.9 min (at most 200 atoms, 4 faces) on 16 vCPUs, summing to 15 min.", "Our DFT code, r²SCAN+U single point, 23 runs (spin-polarised): from 42 s (22 atoms, 170 k-points) to 16 min (198 atoms, 10 k-points, cell with vacuum) on 16 vCPUs, summing to 2.5 h.", "Our DFT code, r²SCAN+U single point, 4 runs (22 atoms, spin-polarised): from 29 s (45 k-points) to 80 s (72 k-points) on 4 vCPUs (Intel Xeon), summing to 3.6 min.", "Our DFT code, r²SCAN+U single point, 7 runs (spin-polarised, cell with vacuum): from 18 min (132 atoms, 40 k-points) to 65 min (198 atoms, 32 k-points) on 32 vCPUs (Intel Xeon), summing to 3.5 h.", "Our DFT code, r²SCAN+U relaxation in a fixed cell, 6 runs (spin-polarised, cell with vacuum): from 3.2 min (88 atoms, 6 k-points, 7 steps) to 16 min (88 atoms, 18 k-points, 5 steps) on 16 vCPUs, summing to 53 min.", "Our DFT code, r²SCAN+U relaxation in a fixed cell, 2 runs (spin-polarised, cell with vacuum): 13 min (198 atoms, 8 k-points, 8 steps) and 21 min (176 atoms, 18 k-points, 7 steps) on 32 vCPUs (Intel Xeon).", "Our DFT code, r²SCAN+U single point with band energies (176 atoms, 32 k-points, bands at 15 k-points, spin-polarised, cell with vacuum): 37 min on 32 vCPUs (Intel Xeon).", "Our DFT code, r²SCAN+U single point with band energies (22 atoms, 3×3×3 k-mesh, bands at 1 k-point, spin-polarised): 12 s on 4 vCPUs (Intel Xeon).", "Our DFT code, r²SCAN+U single point with band energies (198 atoms, 10 k-points, bands at 14 k-points, spin-polarised, cell with vacuum): 23 min on 16 vCPUs (Intel Xeon).", "Our DFT code, HSE06 single point with band energies (22 atoms, 3×3×3 k-mesh, bands at 1 k-point, spin-polarised): 1.8 min on 16 vCPUs (Intel Xeon).", "Our DFT code, HSE06 single point, out of memory (110 atoms, 9 k-points, spin-polarised, cell with vacuum): 2.4 min on 16 vCPUs (Intel Xeon).", "Our DFT code, HSE06 single point, unfinished (88 atoms, 6 k-points, spin-polarised, cell with vacuum): 5.0 h on 32 vCPUs (Intel Xeon).", "Our DFT code, HSE06 single point (132 atoms, 3 k-points, spin-polarised, cell with vacuum): 2.8 h on 32 vCPUs (Intel Xeon).", "Together these used 464 vCPU-hours.", "These runs were for 8 cuts of its faces together."]}}